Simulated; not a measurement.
{"property": "how strain changes a point defect's energies", "host": "fcc Au", "formula": "Au", "defect": "Li on a site of Au", "symbol": "Li_Au", "method": "Plane-wave PAW DFT, in a supercell of 108 sites with 6×6×6 k-points, Methfessel–Paxton smearing of 0.2 eV and the defect's own symmetry, at 0 K and without vibrations, dispersion or spin–orbit coupling. It started on that site and was rattled and relaxed, and no other site was searched. PBEsol relaxed the atoms to 0.005 eV/Å without strain, and to 0.01 at each strain of the series. r²SCAN and RPBE each moved the atoms again, without strain. Each method has its own lattice and elastic constants, and its cutoff's middle is 390 eV in PBEsol, 450 eV in r²SCAN and 390 eV in RPBE. Each relaxed cell was searched for lower electronic states of that symmetry. A strained one starts from the unstrained structure and magnetic order, so another form may come lower under strain. Dipoles come from the stress less the perfect supercell's, averaged over the defect's own symmetry.", "known_error": "On about 4×4×4 k-points the main method (PBEsol, or RPBE in Fe, Co and Ni) missed 63 measured volumes of solutes and vacancies in elemental metals by just over 25% of their mean size on average, with every clear sign right, which narrowly fails a mark that was set beforehand. It was worst in iron and for both vacancies that were checked, whose contractions came out about twice the measured ones. No compound was checked. The series' departures from straight lines depend on the k-mesh, and are unsure.", "definitions": "Strain and stress are positive in tension. The conventional cell's a lies along x and its b in the plane of x and y, and tensors are listed as xx, yy, zz, yz, xz and xy. The elastic dipole is minus the formation energy's slope in the strain, with the atoms' chemical potentials fixed. The relaxation volume is that energy's slope in the pressure, where 1 Å³ is 6.24 meV/GPa. It's the crystal's change of volume at a fixed number of sites. An atom's listed neighbours are only its nearest, and may leave out bonds that are over about a tenth longer. Under biaxial strain the crystal is a film on the named plane with a free face, and under uniaxial stress a bar along the named direction with free sides, both by linear elasticity.", "notes": [], "host_crystal": {"space_group": "Fm-3m", "a_b_c_Å": {"PBEsol": [4.083, 4.083, 4.083], "r²SCAN": [4.124, 4.124, 4.124], "RPBE": [4.198, 4.198, 4.198]}, "volume_per_atom_Å3": {"PBEsol": 17.01, "r²SCAN": 17.54, "RPBE": 18.5}, "bulk_modulus_GPa": {"PBEsol": 175, "r²SCAN": 154, "RPBE": 121}, "elastic_constants_in_PBEsol_GPa": {"C11": 193, "C12": 166, "C44": 34}}, "structure_in_PBEsol": {"point_group_within_0.04_Å": "m-3m", "in_words": "One Li has 12 Au at 2.85 Å, and lies on a site of Au, which in the perfect crystal has 12 neighbours at a mean 2.89 Å.", "nearest_atoms_Å": ["Li 0.00 0.00 0.00", "Au 2.01 2.01 0.00", "Au 2.01 0.00 2.01", "Au 2.01 0.00 -2.01", "Au -2.01 2.01 0.00", "Au -2.01 -2.01 0.00", "Au 0.00 -2.01 -2.01", "Au -2.01 0.00 2.01", "Au 0.00 2.01 2.01", "Au 0.00 -2.01 2.01", "Au 2.01 -2.01 0.00", "Au -2.01 0.00 -2.01", "Au 0.00 2.01 -2.01"]}, "Bader_charges_and_volumes_in_PBEsol": "Li +0.87 e and 3.4 Å³", "elastic_dipole_eV": {"PBEsol": [-4.0, -4.0, -4.0, 0.0, 0.0, 0.0], "r²SCAN": [-3.7, -3.7, -3.7, 0.0, 0.0, 0.0], "RPBE": [-2.8, -2.8, -2.8, 0.0, 0.0, 0.0]}, "relaxation_volume_Å3": {"PBEsol": -3.6, "r²SCAN": -3.8, "RPBE": -3.7}, "slopes_of_the_formation_energy": {"meV_per_%_of_biaxial_strain": {"(1 1 1)": {"PBEsol": 25, "r²SCAN": 20, "RPBE": 16}}, "meV_per_%_of_strain_under_uniaxial_stress": {"[1 0 0]": {"PBEsol": 3, "r²SCAN": 2, "RPBE": 2}}}, "agreement_of_the_methods": "Each of the defect's volumes and slopes has 3 methods. Of the 2 that aren't close to zero, they agree on every sign, and their range is a median 20% of the largest size.", "series_in_PBEsol": {"hydrostatic_pressure": {"volume_change_%": [-1.5, 0.0, 1.5], "pressure_GPa": [2.75, 0.0, -2.5], "defect": {"change_in_formation_energy_meV": [-64, 0, 55], "mean_distance_from_Li_to_its_12_nearest_Au_Å": [2.833, 2.849, 2.864]}}, "biaxial_strain_on_(1 1 1)": {"strain_%": [-2.0, -1.0, 0.0, 1.0, 2.0], "stress_GPa": [-4.1, -1.83, 0.0, 1.45, 2.59], "volume_change_per_unit_strain": 0.62, "defect": {"change_in_formation_energy_meV": [-63, -30, 0, 20, 40], "mean_distance_from_Li_to_its_12_nearest_Au_Å": [2.834, 2.841, 2.849, 2.855, 2.862]}}, "uniaxial_stress_along_[1 0 0]": {"strain_%": [-1.0, 0.0, 1.0], "stress_GPa": [-0.35, 0.0, 0.42], "volume_change_per_unit_strain": 0.07, "defect": {"change_in_formation_energy_meV": [-3, 0, 2], "mean_distance_from_Li_to_its_12_nearest_Au_Å": [2.848, 2.849, 2.849]}}}, "run_times": ["PBEsol relaxation, in the DFT code (108 atoms): 60 s on 32 vCPUs (AMD EPYC).", "PBEsol relaxation and search for lower states of the perfect supercell, in the DFT code (108 atoms): 96 s on 32 vCPUs (Intel Xeon).", "PBEsol relaxation and search for lower states, in the DFT code (108 atoms): 159 s on 32 vCPUs (Intel Xeon).", "PBEsol relaxations and searches for lower states under strain of the perfect supercell, in the DFT code, 3 runs (108 atoms): 174 to 736 s each on 32 vCPUs (AMD EPYC).", "PBEsol relaxations and searches for lower states under strain, in the DFT code, 3 runs (108 atoms): 477 to 772 s each on 32 vCPUs (AMD EPYC).", "r²SCAN relaxation and search for lower states of the perfect supercell, in the DFT code (108 atoms): 199 s on 32 vCPUs (AMD EPYC).", "r²SCAN relaxation and search for lower states, in the DFT code (108 atoms): 365 s on 32 vCPUs (AMD EPYC).", "RPBE relaxation and search for lower states of the perfect supercell, in the DFT code (108 atoms): 80 s on 32 vCPUs (AMD EPYC).", "RPBE relaxation and search for lower states, in the DFT code (108 atoms): 113 s on 32 vCPUs (AMD EPYC)."]}